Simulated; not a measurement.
{"formula": "Ba7Au2N2", "space_group": "C2/m", "property": "electric field gradients and quadrupole couplings", "method": {"name": "r²SCAN", "program": "dft", "known_error": "These runs use the DFT code's usual PAW data, as the ground state did."}, "notes": ["The gradients are for atoms at rest. Vzz is the tensor's principal value of largest size. A coupling is the size of eQVzz/h, for the isotope's tabulated quadrupole moment Q (Stone, IAEA, INDC(NDS)-0833, 2021). A site's number counts its element's sites in the structure's order.", "Spin–orbit coupling is left out, which can move the gradients at and beside Au. In our tests it moved some heavy elements' by next to nothing, and Bi's in Bi₂Se₃ by over half.", "The gradients are those of the magnetic state, whose order, uneven filling of the orbitals or slight distortion can give a site a gradient or an asymmetry that the structure's symmetry forbids. Where it makes a site's atoms differ, the largest is given. An NQR line leaves out the hyperfine field of that order, which would split it."], "caution": "Some of these results are doubtful; see the notes after them.", "values": {"sites": {"Ba1": {"Vzz_1e21_V_per_m2": -35.6, "asymmetry": 0.01, "isotope": "137Ba", "quadrupole_coupling_size_MHz": 203, "highest_NQR_line_MHz": 102}, "Ba2": {"Vzz_1e21_V_per_m2": -16.4, "asymmetry": 0.0, "isotope": "137Ba", "quadrupole_coupling_size_MHz": 93.4, "highest_NQR_line_MHz": 46.7}, "Ba3": {"Vzz_1e21_V_per_m2": -18.2, "asymmetry": 0.11, "isotope": "137Ba", "quadrupole_coupling_size_MHz": 104, "highest_NQR_line_MHz": 52.0}, "Au": {"Vzz_1e21_V_per_m2": -8.83, "asymmetry": 0.12, "Vzz_axis": "at 66° to its shortest bond (to Ba)", "isotope": "197Au", "quadrupole_coupling_size_MHz": 117, "highest_NQR_line_MHz": 58.5}, "N": {"Vzz_1e21_V_per_m2": 0.89, "asymmetry": 0.29, "isotope": "14N", "quadrupole_coupling_size_MHz": 0.442, "highest_NQR_line_MHz": 0.363}}}, "structure": {"cell": {"a": 9.313, "b": 13.637, "c": 7.719, "beta": 99.95}, "sites": [["Ba", "2a", 0, 0, 0], ["Ba", "4i", 0.4142, 0, 0.2012], ["Ba", "8j", 0.2257, 0.1571, 0.7206], ["Au", "4h", 0, 0.3234, 0.5], ["N", "4i", 0.265, 0, 0.8938]], "relaxed_in": "r²SCAN", "starting_structure": "a calculated one from the Alexandria database"}, "ground_state": {"method": "r²SCAN", "program": "dft", "energy_above_hull_meV_per_atom": 95, "magnetic_order": "ferromagnetic", "kind_of_order_is_decided_in_this_method": false}, "notes_on_the_results": {"notes": ["By Löwdin's projections in the DFT code, Au's d orbitals hold 9.74 electrons, and dxy + dx²−y² − (dxz + dyz)/2 − dz² is 0.00, with z along the axis of Vzz. These counts move charge from anions to cations, so they compare only between sites with like neighbours, and to about 0.03 electron. A positive imbalance makes Vzz more positive, but uneven p orbitals, which aren't counted, often outweigh it.", "The gradient at Au is less sure than the known error says. Those of linear gold(I) were 11 to 38% too small, and those of square-planar gold(III) up to 1.9 mm/s off, most of all where the measured one is near zero.", "At Ba1, Ba2, Ba3 and N, a coarser mesh of k-points may change the gradient by up to a quarter, or by 0.04 × 10²¹ V/m² where it is small.", "The remaining notes are on the crystal's structure and ground state.", "The magnetic order is undecided, since no order with opposed spins was tried. DFT often gives a metal weak moments that the real one lacks, so this one's may not be real."]}, "run_times": {"this_property": ["r²SCAN single point with electric field gradients (11 atoms, 432 k-points, spin-polarised): 6.1 min on 16 vCPUs (Intel Xeon).", "r²SCAN single point with electric field gradients on a coarser k-mesh as a check (11 atoms, 216 k-points, spin-polarised): 2.6 min on 16 vCPUs (Intel Xeon).", "r²SCAN single point (11 atoms, 216 k-points, spin-polarised): 5.8 min on 16 vCPUs (AMD EPYC).", "Together these used 3.9 vCPU-hours."]}}